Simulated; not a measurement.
{"formula": "Mg2RhAu", "space_group": "P4/mmm", "property": "plasma frequency and Fermi velocity", "method": {"name": "r²SCAN", "program": "The DFT code and BoltzTraP2 26.3.1", "known_error": "In our tests on 28 metals, its plasma frequencies missed the measured ones by 13% in the median and were mostly too high, most of all in the magnets Fe and FeSn, at 1.7 and 2.6 times the measured."}, "notes": ["BoltzTraP2 interpolated the bands from 288 irreducible k-points. The sums over the Fermi surface are at 300 K, without spin–orbit coupling. The plasma frequency is Drude's, unscreened. All electrons are taken to have one mean free path λ, which isn't calculated. Correlations that make electrons heavier are left out."], "caution": "The crystal's structure or ground state is in some doubt; see the notes after the results.", "values": {"plasma_frequency_eV": 5.3, "rms_fermi_velocity_1e5_m_per_s": 8.12, "resistivity_times_mean_free_path_1e-16_ohm_m2": 15.4, "lowest_plasma_frequency_eV": 5.21, "highest_plasma_frequency_eV": 5.35, "resistivity_times_mean_free_path_along_best_axis_1e-16_ohm_m2": 14.9, "resistivity_times_mean_free_path_along_worst_axis_1e-16_ohm_m2": 16.7}, "structure": {"cell": {"a": 3.238, "c": 6.075}, "sites": [["Mg", "2g", 0, 0, 0.234], ["Rh", "1c", 0.5, 0.5, 0], ["Au", "1d", 0.5, 0.5, 0.5]], "relaxed_in": "r²SCAN", "starting_structure": "a calculated one from the Open Quantum Materials Database"}, "ground_state": {"method": "r²SCAN", "program": "dft", "energy_above_hull_meV_per_atom": 0, "magnetic_order": "none"}, "notes_on_the_results": {"notes": ["The plasma frequency is 5.35 eV in the ab plane and 5.21 along c, with a root mean square of 5.30. On their own k-mesh, these sums have 0.26 states per eV and atom at the Fermi level.", "The resistivity times λ is 14.9 × 10⁻¹⁶ Ω m² in the ab plane and 16.7 along c, with a harmonic mean of 15.4.", "The remaining notes are on the crystal's structure and ground state.", "Learned potentials relaxed some other structures of this formula and put them higher, and DFT didn't calculate them, so one may still be lower."]}, "run_times": {"this_property": ["r²SCAN single point with band energies, 3 runs (4 atoms, 720 k-points): from 9 s (bands at 126 k-points) to 11 s (bands at 288 k-points) on 4 vCPUs (AMD EPYC), summing to 30 s.", "BoltzTraP2, band interpolation and Boltzmann transport, 2 runs (4 atoms, 5 bands): 11 s (126 irreducible k-points) and 13 s (288 irreducible k-points) on 4 vCPUs (AMD EPYC).", "Together these used 3.6 vCPU-minutes."]}}